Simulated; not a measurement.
{"formula": "La2HfO5", "space_group": "Cmcm", "property": "spin–orbit splittings at the band edges", "method": {"name": "r²SCAN with spin–orbit coupling", "program": "dft", "known_error": "In our tests on 11 semiconductors with no atom heavier than tellurium, r²SCAN's split-off energies were typically 5% under the measured ones (in Carrier and Wei, arXiv:cond-mat/0403409), while its gaps are usually too narrow, and its spin splittings have had only one test against measurement (Sakano et al., arXiv:1205.3005)."}, "notes": ["The bands, and so the gap, were made self-consistent with spin–orbit coupling, with no atom moved.", "The crystal has an inversion, which with time reversal keeps every level twofold, so no band's spins are split.", "Coordinates of k are in the reciprocal axes of the conventional cell.", "The remaining notes are on the crystal's structure and ground state.", "The gap in r²SCAN is typically 20 to 30% too narrow, by our tests."], "caution": "The crystal's structure or ground state is in some doubt; see the notes after the results.", "structure": {"cell": {"a": 4.194, "b": 12.028, "c": 11.141}, "sites": [["La", "8f", 0, 0.1386, 0.0719], ["Hf", "4c", 0, 0.8311, 0.25], ["O", "4c", 0, 0.2839, 0.25], ["O", "8f", 0, 0.0504, 0.6204], ["O", "8f", 0, 0.2807, 0.5966]], "relaxed_in": "r²SCAN", "starting_structure": "a calculated one from the Materials Project"}, "values": {"r²SCAN_gap_without_the_coupling_eV": 3.99, "r²SCAN_gap_with_the_coupling_eV": 3.98, "valence_top_at": "near k = (0.27, 0.65, 0)", "conduction_bottom_at": "Γ", "valence_spin_splitting_meV": 0, "valence_spin_splitting_coefficient_α_eV_Å": 0, "conduction_spin_splitting_meV": 0, "conduction_spin_splitting_coefficient_α_eV_Å": 0}, "ground_state": {"method": "r²SCAN", "program": "dft", "energy_above_hull_meV_per_atom": 107, "magnetic_order": "none"}, "notes_on_the_results": {"notes": ["Without the coupling, neither edge is a threefold level that lies clear of the other bands, so no split-off energy is given.", "The remaining notes are on the crystal's structure and ground state.", "Another structure of this formula, one from the Materials Project in space group Pnma, lies 80 meV per atom below the crystal."]}, "run_times": {"this_property": ["r²SCAN+SOC single point with band energies (16 atoms, 40 k-points, with a search for the band edges over many further k-points): 29 s on 16 vCPUs (AMD EPYC)."]}}